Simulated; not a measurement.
{"step": "RuO4* → RuO3* + O*", "covered_by": "CH3*, 3 in the cell, or 2.8 a nm²", "face": "RuAl(100)", "about": "Part of a network of reactions for the thermal atomic layer deposition of RuAl on itself. The slab was cut from the crystal at rev-vdW-DF2's lattice (a = 2.993 Å), and is 8.8 Å thick, with its lowest 57% of atoms held and Al outermost. In rev-vdW-DF2 it had the lowest surface energy of 8 endings of 5 low-index faces that aren't polar, each in its smallest cell, at chemical potentials midway between those of the film's equilibria with its two neighbouring solids. In rev-vdW-DF2's tests of this slab with Cl, CO and an adatom, a finer k-mesh than the energies' moved an energy of adsorption by up to 0.02 eV (0.9%), a wider cell (where the site was the same) by 0.02 eV (0.9%), and more held layers by 0.02 eV (1.2%), where the percentages are of those energies' mean size.", "method": "Plane-wave PAW DFT in our DFT code. rev-vdW-DF2 made the structures and vibrations, from starts that learned potentials proposed, and r²SCAN+rVV10, optB88-vdW and RPBE are single points on those structures. optB88-vdW is close kin to rev-vdW-DF2, so their agreement shows little. RPBE has no dispersion, so it binds large fragments too weakly, to the slab and to each other. A star marks what is adsorbed. Energies are electronic, with no zero-point energy unless they say so. PET-MAD ran with D3 dispersion. The slab is Al48Ru36, with its lowest 48 atoms held, in a cell of 1.07 nm² by 25 Å, with a dipole correction. Its k-mesh is 2×2 shifted for structures and 3×3 for energies, which are extrapolated from a Gaussian smearing of 0.2 eV. Each energy had a search for lower electronic states. rev-vdW-DF2's also tested for a magnet, and the other methods have spin only where it found one. In a bond or a structure the slab's atoms are marked (s) and the layer's (l), and z is from the slab's highest atom under the layer alone. Atoms count as bonded within 1.22 times the sum of their covalent radii plus 0.1 Å, and hollows of different stacking aren't told apart. Wavenumbers are with the slab held still, so by the reduced mass the stretch of a bond to one of its atoms is too low, by up to about half where that atom is much the lighter. The layer is held still too, so the stretch of a heavy atom's bond to one of its light atoms can be several times too low. The layer's copies are spectators, and whatever the equation names is added to them. Every structure has that same count, which stay whole on the slab but are arranged anew, and its energy is taken against the layer alone, as its own search arranged it, which needn't be the lowest way. What is added can squeeze the spectators into the rest of a small cell, which can cost more than on a wide face at this coverage. Only a metal atom that is added, bare or in a complex, may bond to spectators, and not if one of its ligands is their like. Any other bond to one counts as another species, and so as another step. Whether such a layer would form, or last at a process's temperature, isn't tested here. Each reactant and product is at its lowest found, in a cell of its own with the whole layer. But RuO4* was sought by landing the free molecule, so a lower form may lie behind a barrier. A path may pass through such a form, and the values still count from the given one.", "the_layer_alone_in_rev-vdW-DF2": {"copies_by_their_bonds": {"C to 1 Al": 3}}, "search": "The learned potential PET-MAD began 18 scans and 40 guesses with the bonds half made, tried tops in 64 further arrangements of the spectators, and refined the lowest. DFT tried 3 of its lowest paths, and a lower one may exist. Moves between sites, of the spectators too, are taken to be faster than the step.", "known_errors": ["Against 15 barriers of small molecules on Ru, Rh, Ir and NiAl, derived from measurements (three are those of functionals that match molecular beams, one of them RPBE), the mean absolute error was 0.41 eV (46% of the mean size) in rev-vdW-DF2, 0.50 (55%) in r²SCAN+rVV10, 0.35 (39%) in optB88-vdW and 0.16 (18%) in RPBE. On average rev-vdW-DF2 put the 7 from the gas 0.56 eV (77%) too low, the 5 splittings on the surface 0.29 eV (31%) too low and the 3 recombinations 0.28 eV (22%) too high. In rev-vdW-DF2, 29 differences between them of over 0.2 eV (0.87 on average) were 58% off, and 86% had the right sign. So rev-vdW-DF2 missed our pass mark (0.2 eV and 25%, with differences under 50% off and 85% right in sign). RPBE met it. Trends between faces are barely tested. No measured case had a halogen, a precursor or a large ligand, or was on Mo or a silicide.", "In all 26 whole reactions that were checked against tabulated enthalpies (of metal halides, carbonyls and RuO₄), all four methods put the way from the gaseous precursor to the film too far uphill, by a mean 1.6 to 1.9 eV a molecule (47% to 57% of the mean size). Their spread doesn't show this error, and how it's shared among the steps is unknown.", "That check is of clean faces. Among spectators only two values were checked, water's binding among O on Ru and CO's barrier to burning among O on Rh (with 0.44 of a layer, against the measured 0.5), and the mean absolute error was 0.18 eV (20% of the mean size) in rev-vdW-DF2, 0.33 (37%) in r²SCAN+rVV10, 0.18 (21%) in optB88-vdW and 0.27 (30%) in RPBE. These are too few for a pass.", "A lower arrangement may exist. A fragment that is no step's reactant has seldom had such a start.", "Of 161 random states and tops on covered faces, a search twice as long from another seed found one lower by over 0.1 eV for 29 (18%), by 1.12 eV at most, and only a higher one for 25. It found one for 1 of the 2 that had none.", "In 14 random cases with no spin in the narrower cells, VASP's r²SCAN+rVV10 gave the saddles' heights over their two ends within 0.008 eV of this program's on average (1.0% of their mean size), and 0.04 eV at worst."], "outcome": "The top is a saddle that was converged on DFT's forces, with a negative curvature along its mode. DFT relaxations from its two sides gave the structures before and after it. Those could stop at 0.05 eV/Å, so either may be a shelf and no true minimum.", "top_above_the_reactants_eV": {"covered": {"rev-vdW-DF2": 0.94, "r²SCAN+rVV10": 1.09, "optB88-vdW": 1.07, "RPBE": 0.91, "range": "0.18 eV, 18% of their mean size (0.15 eV without RPBE)"}, "clean": {"rev-vdW-DF2": 0.74, "r²SCAN+rVV10": 0.77, "optB88-vdW": 0.76, "RPBE": 0.73}}, "top_above_the_free_molecule_eV": {"covered": {"rev-vdW-DF2": -6.83, "r²SCAN+rVV10": -7.32, "optB88-vdW": -7.14, "RPBE": -4.85, "range": "2.47 eV, 38% of their mean size (0.49 eV without RPBE)", "signs": "agree"}, "clean": {"rev-vdW-DF2": -7.13, "r²SCAN+rVV10": -7.52, "optB88-vdW": -7.58, "RPBE": -5.51}}, "rise_of_the_top_from_the_clean_face_eV": {"rev-vdW-DF2": 0.3, "r²SCAN+rVV10": 0.19, "optB88-vdW": 0.44, "RPBE": 0.66, "range": "0.47 eV, 118% of their mean size (0.25 eV without RPBE)", "signs": "agree"}, "entrance": "PET-MAD pressed the molecule through the layer onto the slab and lifted it off in several ways, and DFT relaxed only the highest point of the lowest one or two, with the height of its centre held and springs that keep its bonds from stretching far, which can raise it. A point whose layer then moved by over 0.8 Å is passed over, so the easiest way in may be lower. It lay 3.1 Å from the slab, and at -0.67 eV against the free molecule in rev-vdW-DF2. So no clear barrier over the gas was seen, but the potential may hide one further in. In rev-vdW-DF2 it takes 0.5 eV/Å to hold it there, so it's on a steep slope, and the top lies elsewhere. The layer moved by up to 0.4 Å in that relaxation, so a point further in may lie higher.", "rates": {"about": "By transition-state theory, at kT/h over the highest in free energy of the top and the two sides, with no tunnelling, diffusion or count of equivalent paths. Where two fragments meet, a constant is per site, and is to be multiplied by both coverages. The adsorbate's atoms vibrate harmonically on a rigid slab, with imaginary modes and those under 50 cm⁻¹ raised to that, which understates the entropy of what is loosely bound. They leave out the layer's own vibrations and the entropy of its arrangements. The products apart have no energy here, so no rise to them is counted.", "°C": [200, 300, 400], "forward": {"rev-vdW-DF2_zero_point_change_to_the_top_eV": -0.06, "rev-vdW-DF2_prefactor_over_the_top_at_300_°C_per_s": "1.9e+13", "log10_rate_constant_per_s": {"rev-vdW-DF2": [3.9, 5.6, 6.8], "r²SCAN+rVV10": [2.2, 4.2, 5.6], "optB88-vdW": [2.5, 4.4, 5.8], "RPBE": [4.1, 5.8, 6.9], "range": [1.9, 1.6, 1.3], "range_without_RPBE": [1.7, 1.4, 1.2]}}, "from_the_gas": {"about": "Of an ideal gas that is trapped at every collision, and then either leaves or takes this step, on 15 sites a nm². It assumes a free way to where the path begins, which may be a ready hole in the layer, so the real chance may be orders of magnitude lower.", "collisions_per_site_and_s_at_10_Pa": [6300.0, 5700.0, 5300.0], "log10_chance_per_collision_if_the_way_in_is_free": {"rev-vdW-DF2": [0.0, 0.0, 0.0], "r²SCAN+rVV10": [0.0, 0.0, 0.0], "optB88-vdW": [0.0, 0.0, 0.0], "RPBE": [0.0, 0.0, 0.0], "range": [0.0, 0.0, 0.0], "range_without_RPBE": [0.0, 0.0, 0.0]}}}, "in_rev-vdW-DF2": {"apart": {"RuO4*": "Ru to 2 Al and 2 Ru; O to 2 Al (×4)"}, "along_the_path": {"before": {"eV_against_the_top_on_the_structures_mesh": -0.28, "parting_Ru1–O3_Å": 2.06, "bonded": "Ru to 4 Al and 1 Ru; O to 2 Al (×4)"}, "top": {"eV_against_the_top_on_the_structures_mesh": 0.0, "parting_Ru1–O3_Å": 2.29, "bonded": "Ru to 4 Al and 1 Ru; O to 2 Al (×4)"}, "after": {"eV_against_the_top_on_the_structures_mesh": -0.21, "parting_Ru1–O3_Å": 2.77, "bonded": "Ru to 4 Al and 1 Ru; O to 2 Al (×4)"}}, "at_the_top": {"bonds_to_the_slab_Å": {"Ru1–Al(s)": [2.4, 2.44, 2.52, 2.56], "Ru1–Ru(s)": [2.65], "O2–Al(s)": [1.87, 1.93], "O3–Al(s)": [1.84, 2.34], "O4–Al(s)": [1.88, 1.91], "O5–Al(s)": [1.87, 1.92]}, "own_bonds_Å": {"Ru1–O2": 2.08, "Ru1–O3": 2.29, "Ru1–O4": 2.03, "Ru1–O5": 2.0}, "bader_charge_e": -5.24, "bader_charges_e": {"Ru1": 0.31, "O2": -1.4, "O3": -1.41, "O4": -1.38, "O5": -1.37}, "work_function_eV": {"the_layer_alone": 4.3, "with_it": 4.94}, "wavenumbers_cm-1": "106i 140 189 203 223 270 289 327 364 432 449 464 515 535 545", "to_the_nearest_spectators_Å": ["O2–H(l) 2.58", "O5–H(l) 2.74", "O4–C(l) 3.12"], "structure_Å": "Ru1 0.00 0.00 1.01; O2 -1.02 -1.82 0.93; O3 -1.64 1.57 0.67; O4 1.29 1.57 0.99; O5 1.63 -1.16 1.10; Ru(s) 0.21 -0.14 -1.63; Al(s) -0.10 2.15 -0.13; Al(s) -1.97 -0.66 -0.21; Al(s) 0.61 -2.27 0.00; Al(s) 2.29 0.28 0.01; Al(s) -2.58 3.49 -0.28; H(l) -1.51 -3.88 2.41; H(l) 3.91 -2.02 2.37; C(l) 1.53 4.53 1.93"}}, "doubts": ["Some of these results are doubtful; see the notes after them."], "notes_on_the_results": {"doubts": ["RuO4*, with the layer, moves an atom of the slab by about 1.31 Å, so it doesn't simply lie on the face as that was cut.", "RuO4* on the clean face moves an atom of the slab by 0.77 Å, so it doesn't simply lie on the face as that was cut."]}, "run_times": ["a search for a fragment's layers with the learned potential PET-MAD (140 atoms): 3,608 s on 16 vCPUs (AMD EPYC).", "anneals by molecular dynamics, and relaxations with a learned potential, and not DFT (96 atoms): 117 s on one shared H100.", "relaxations with a learned potential, and not DFT (96 atoms): 1 s on one shared H100.", "rev-vdW-DF2 relaxation of a slab in our DFT code, 5 runs (96 atoms): 82 to 219 s each on 16 vCPUs (AMD EPYC).", "rev-vdW-DF2 single point on a slab in our DFT code, with a search for lower electronic states, 3 runs (96 to 101 atoms): 29 to 380 s each on 16 vCPUs (AMD EPYC, Intel Xeon).", "a search for a fragment's poses with the learned potential PET-MAD (89 atoms): 715 s on 16 vCPUs (AMD EPYC).", "a search for a step's saddles with the learned potential PET-MAD, 2 runs (89 to 101 atoms): 744 to 1,232 s each on 16 vCPUs (AMD EPYC).", "a search for a fragment's poses among spectators with the learned potential PET-MAD (101 atoms): 707 s on 16 vCPUs (AMD EPYC).", "rev-vdW-DF2 search for a saddle and its ends in our DFT code, with the learned potential PET-MAD choosing the steps (101 atoms): 881 s on 16 vCPUs (Intel Xeon).", "r²SCAN+rVV10 single point on a slab in our DFT code, with a search for lower electronic states, 2 runs (96 to 101 atoms): 152 to 254 s each on 16 vCPUs (AMD EPYC, Intel Xeon).", "optB88-vdW single point on a slab in our DFT code, with a search for lower electronic states, 2 runs (96 to 101 atoms): 40 to 85 s each on 16 vCPUs (AMD EPYC, Intel Xeon).", "RPBE single point on a slab in our DFT code, with a search for lower electronic states, 2 runs (96 to 101 atoms): 38 to 69 s each on 16 vCPUs (AMD EPYC, Intel Xeon).", "rev-vdW-DF2 force constants of an adsorbate by finite differences in our DFT code (101 atoms): 1,002 s on 16 vCPUs (AMD EPYC)."]}